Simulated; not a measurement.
{"formula": "Na2UPuTe4", "space_group": "P2/m", "property": "Bader charges", "method": {"name": "r²SCAN+rVV10, with Bader's analysis of the density", "program": "our DFT code", "known_error": "In our tests on over 100 crystals, our DFT code's and VASP's mean charges of an element differed by 0.01 e in the median, and by about 0.3 e at most, in perchlorates, where our DFT code's match a calculation with all the electrons."}, "notes": ["A Bader charge is not an oxidation state: in a salt it's usually smaller, and in an alloy it also counts how the atoms share the space.", "Our own script averages the atoms' charges, and gives any maximum of the density on a bond between two like atoms of a non-metal or metalloid to those atoms.", "Electrons between the atoms, as in an electride, count as an atom's unless the density has a maximum there.", "The values leave out spin–orbit coupling.", "The remaining notes are on the crystal's structure and ground state.", "A partly filled 5f shell has several states in r²SCAN, and a calculation can end in one that is up to 0.1 eV per atom above the lowest, with another gap and another ranking of the magnetic orders. In our tests, r²SCAN's volumes for metals with moments on uranium, plutonium or americium ran from 6% too small to 15% too large.", "The ground state's moments on uranium and plutonium are the spins alone, without the orbital moments that spin–orbit coupling brings. The real moments on uranium and plutonium, and their order, may be quite different, and in many such metals they vanish.", "r²SCAN+rVV10 can give a metal moments that are too large, or that the real one lacks, and can choose the wrong order."], "caution": "The crystal's structure or ground state is in some doubt; see the notes after the results.", "values": {"mean_charges_e": {"Na": 0.85, "U": 1.73, "Pu": 1.57, "Te": -1.25}, "mean_basin_volumes_Å3": {"Na": 10.2, "U": 24.1, "Pu": 23.5, "Te": 48.1}}, "structure": {"cell": {"a": 7.806, "b": 4.493, "c": 7.864, "beta": 109.35}, "sites": [["Na", "1a", 0, 0, 0], ["Na", "1e", 0.5, 0.5, 0], ["U", "1f", 0, 0.5, 0.5], ["Pu", "1g", 0.5, 0, 0.5], ["Te", "2m", 0.246, 0, 0.7418], ["Te", "2n", 0.253, 0.5, 0.259]], "relaxed_in": "r²SCAN+rVV10", "starting_structure": "a calculated one from the Alexandria database"}, "ground_state": {"method": "r²SCAN+rVV10", "program": "our DFT code", "energy_above_hull_meV_per_atom": 0, "magnetic_order": "ferromagnetic", "kind_of_order_is_decided_in_this_method": false}, "notes_on_the_results": {"notes": ["The remaining notes are on the crystal's structure and ground state.", "The magnetic order is undecided, since the states that were compared may fill their orbitals differently.", "DFT can miss strong correlation in the 5f bands of uranium and plutonium, so the real states at the Fermi level may be quite different."]}, "run_times": {"this_property": ["Our DFT code, r²SCAN+rVV10 single point with Bader charges (8 atoms, 392 k-points, spin-polarised): 19 min on 16 vCPUs (Intel Xeon)."]}}